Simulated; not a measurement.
{"formula": "Cs2Mg2S3", "space_group": "C2/m", "property": "electric field gradients and quadrupole couplings", "method": {"name": "r²SCAN+rVV10", "program": "dft", "known_error": "In our tests on 74 crystals, 83 quadrupole couplings of various elements lay typically 10% from the measured ones, and within 25% four times in five, though small ones can be far off."}, "notes": ["The gradients are for atoms at rest. Vzz is the tensor's principal value of largest size. A coupling is the size of eQVzz/h, for the isotope's tabulated quadrupole moment Q (Stone, IAEA, INDC(NDS)-0833, 2021). A site's number counts its element's sites in the structure's order.", "The remaining notes are on the crystal's structure and ground state.", "The gap in r²SCAN+rVV10 is typically 20 to 30% too narrow, by our tests."], "caution": "Some of these results are doubtful; see the notes after them.", "values": {"sites": {"Cs": {"Vzz_1e21_V_per_m2": -10.1, "asymmetry": 0.81, "isotope": "133Cs", "quadrupole_coupling_size_MHz": 0.834, "highest_NQR_line_MHz": 0.166}, "Mg": {"Vzz_1e21_V_per_m2": -0.92, "asymmetry": 0.94, "Vzz_axis": "towards a neighbouring S", "isotope": "25Mg", "quadrupole_coupling_size_MHz": 4.41, "highest_NQR_line_MHz": 1.18}, "S1": {"Vzz_1e21_V_per_m2": 5.16, "asymmetry": 0.62, "isotope": "33S", "quadrupole_coupling_size_MHz": 8.66, "highest_NQR_line_MHz": 4.6}, "S2": {"Vzz_1e21_V_per_m2": -2.06, "asymmetry": 0.82, "isotope": "33S", "quadrupole_coupling_size_MHz": 3.46, "highest_NQR_line_MHz": 1.91}}}, "structure": {"cell": {"a": 13.685, "b": 4.159, "c": 8.591, "beta": 123.27}, "sites": [["Cs", "4i", 0.4294, 0, 0.6446], ["Mg", "4i", 0.1916, 0, 0.0658], ["S", "2a", 0, 0, 0], ["S", "4i", 0.1955, 0, 0.7775]], "relaxed_in": "r²SCAN+rVV10", "starting_structure": "a calculated one from the Alexandria database"}, "ground_state": {"method": "r²SCAN+rVV10", "program": "dft", "energy_above_hull_meV_per_atom": 22, "magnetic_order": "none"}, "notes_on_the_results": {"notes": ["Where the asymmetry is near 1, Vzz's sign and axis say little."]}, "run_times": {"this_property": ["r²SCAN+rVV10 single point with electric field gradients (7 atoms, 200 k-points): 29 s on 4 vCPUs (Intel Xeon)."]}}